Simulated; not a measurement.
{"formula": "Pb2ScPaS6", "space_group": "R3", "property": "orbital make-up of the electronic states", "method": {"name": "r²SCAN+rVV10, with Löwdin's projections of the states", "program": "our DFT code", "known_error": "In our tests on 61 crystals, our DFT code and VASP agreed within 0.05 eV on a centre and 1 point on a share nine times in ten, but another choice of orbitals often changes a share by 10 to 60% of itself, and typically moves a centre by 0.1 eV, or by 0.3 for an early metal's d and 0.7 for a metal's p."}, "notes": ["Our DFT code projects the states on free atoms' orbitals, made orthogonal by Löwdin's method, and our own script averages over energy, so counts and shares are approximate.", "A shell's centre is the mean energy of the middle 80% of its filled states, over all its element's atoms, and its marks are the means around their 10% and 90% points. Its count includes its share of the bonds, so a formally empty shell has one too.", "Energies are from the valence-band top, and states are counted down to −12 eV, or −17 for Pb 6s, Pb 6p, Sc 3d, Pa 6d and S 3p. A shell may have gaps between its marks, so its centre is a mean and needn't be a level. Weight in a distant band can pull a mark far out, and the centre too.", "In reality the 5f states of Pa are much changed by spin–orbit coupling and by correlation, which are left out, so their figures are only a rough guide.", "The shares of the highest filled and the lowest empty state are means over any states that are degenerate with them. Those within 0.3 eV can differ, since a flatter band nearby can outweigh that state.", "The rest of the states lies in shells that aren't named, such as most elements' outer s, or in no orbital, as between the atoms. Most metals' empty p shells aren't projected on, so their neighbours' counts and shares take in part of that weight.", "The d shells of Sc and Pa are wide enough to take in part of the neighbours' states, so their weight in the filled states can be too high.", "These states are calculated without spin–orbit coupling, which would split Pb 6p.", "The remaining notes are on the crystal's structure and ground state.", "Few compounds of Pa have been made, so a missing competing phase is likelier than usual.", "Without spin–orbit coupling, the gap in r²SCAN+rVV10 of a compound of Pb, Bi or Po can be far wider than the real one, as it is in PbTe and Bi₂Te₃.", "With spin–orbit coupling a gap in r²SCAN+rVV10 is usually too narrow, so it needn't be nearer the real one than the gap without."], "structure": {"cell": {"a": 7.06, "c": 17.6}, "sites": [["Pb", "3a", 0, 0, 0], ["Pb", "3a", 0, 0, 0.4978], ["Sc", "3a", 0, 0, 0.2119], ["Pa", "3a", 0, 0, 0.7106], ["S", "9b", 0.0735, 0.3405, 0.2864], ["S", "9b", 0.079, 0.7311, 0.7887]], "relaxed_in": "r²SCAN+rVV10", "starting_structure": "a calculated one from the Alexandria database"}, "values": {"filled_shells": {"Pb 6s": {"electrons_per_atom": 1.9, "centre_eV": -6.55, "lower_mark_eV": -8.9, "upper_mark_eV": -1.0}, "Pb 6p": {"electrons_per_atom": 1.4, "centre_eV": null, "lower_mark_eV": null, "upper_mark_eV": -1.4}, "Sc 3d": {"electrons_per_atom": 1.6, "centre_eV": null, "lower_mark_eV": null, "upper_mark_eV": -1.1}, "Pa 6d": {"electrons_per_atom": 2.7, "centre_eV": null, "lower_mark_eV": null, "upper_mark_eV": -1.3}, "Pa 5f": {"electrons_per_atom": 1.7, "centre_eV": -1.45, "lower_mark_eV": -3.8, "upper_mark_eV": -0.4}, "S 3p": {"electrons_per_atom": 4.6, "centre_eV": -2.03, "lower_mark_eV": -3.7, "upper_mark_eV": -0.6}}, "shares_within_0.3_eV_of_the_valence_band_top_percent": {"S 3p": 75, "Pb 6s": 10, "Pa 5f": 8, "Pa 6d": 2, "Sc 3d": 1, "Pb 6p": 1, "the rest": 3}, "shares_within_0.3_eV_of_the_conduction_band_bottom_percent": {"Pa 5f": 85, "Sc 3d": 7, "Pb 6p": 3, "S 3p": 3, "Pa 6d": 1, "the rest": 2}, "shares_of_the_highest_filled_state_percent": {"S 3p": 77, "Pa 5f": 9, "Pb 6s": 7, "Pa 6d": 1, "Sc 3d": 1, "the rest": 5}, "shares_of_the_lowest_empty_state_percent": {"Pa 5f": 82, "Pb 6p": 9, "Sc 3d": 5, "S 3p": 3, "the rest": 1}}, "ground_state": {"method": "r²SCAN+rVV10", "program": "our DFT code", "energy_above_hull_meV_per_atom": 36, "magnetic_order": "none"}, "notes_on_the_results": {"notes": ["Part of Pb 6p lies far down, among the s bands, which pull its lower mark down to −11.8 eV, and can pull its centre too, which comes out at −3.72 eV, so neither is given as a value.", "Part of Sc 3d lies far down, among the s bands, which pull its lower mark down to −9.3 eV, and can pull its centre too, which comes out at −2.81 eV, so neither is given as a value.", "Part of Pa 6d lies far down, among the s bands, which pull its lower mark down to −12.0 eV, and can pull its centre too, which comes out at −4.64 eV, so neither is given as a value."]}, "run_times": {"this_property": ["Our DFT code, r²SCAN+rVV10 single point with density of states (10 atoms, 5×5×5 k-mesh, 10×10×10 k-mesh for the density of states): 70 s on 16 vCPUs (Intel Xeon)."]}}